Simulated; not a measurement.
{"formula": "Ca3Mg2In", "space_group": "Cmmm", "property": "Bader charges", "method": {"name": "r²SCAN, with Bader's analysis of the density", "program": "our DFT code", "known_error": "In our tests on over 100 crystals, our DFT code's and VASP's mean charges of an element differed by 0.01 e in the median, and by about 0.3 e at most, in perchlorates, where our DFT code's match a calculation with all the electrons."}, "notes": ["A Bader charge is not an oxidation state: in a salt it's usually smaller, and in an alloy it also counts how the atoms share the space.", "Our own script averages the atoms' charges, and gives any maximum of the density on a bond between two like atoms of a non-metal or metalloid to those atoms.", "Electrons between the atoms, as in an electride, count as an atom's unless the density has a maximum there."], "structure": {"cell": {"a": 5.484, "b": 16.548, "c": 3.967}, "sites": [["Ca", "2a", 0, 0, 0], ["Ca", "4i", 0, 0.3396, 0], ["Mg", "4j", 0, 0.1718, 0.5], ["In", "2c", 0.5, 0, 0.5]], "relaxed_in": "r²SCAN", "starting_structure": "a calculated one from the Alexandria database"}, "values": {"mean_charges_e": {"Ca": 1.24, "Mg": -0.91, "In": -1.91}, "mean_basin_volumes_Å3": {"Ca": 17.2, "Mg": 39.2, "In": 50.0}}, "ground_state": {"method": "r²SCAN", "program": "our DFT code", "energy_above_hull_meV_per_atom": 37, "magnetic_order": "none"}, "run_times": {"this_property": ["Our DFT code, r²SCAN single point with Bader charges (6 atoms, 486 k-points): 16 s on 4 vCPUs (AMD EPYC)."]}}